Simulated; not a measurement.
{"formula": "MgNb3Ir4", "space_group": "P4/mmm", "property": "electric field gradients and quadrupole couplings", "method": {"name": "r²SCAN", "program": "dft", "known_error": "These runs use's own PAW data, which differ from the ground state's."}, "notes": ["The gradients are for atoms at rest. Vzz is the tensor's principal value of largest size. A coupling is the size of eQVzz/h, for the isotope's tabulated quadrupole moment Q (Stone, IAEA, INDC(NDS)-0833, 2021). A site's number counts its element's sites in the structure's order.", "Spin–orbit coupling is left out, which can move the gradients at and beside Ir. In our tests it moved some heavy elements' by next to nothing, and Bi's in Bi₂Se₃ by over half."], "caution": "Some of these results are doubtful; see the notes after them.", "structure": {"cell": {"a": 2.915, "c": 14.755}, "sites": [["Mg", "1a", 0, 0, 0], ["Nb", "1b", 0, 0, 0.5], ["Nb", "2g", 0, 0, 0.2415], ["Ir", "2h", 0.5, 0.5, 0.122], ["Ir", "2h", 0.5, 0.5, 0.3716]], "relaxed_in": "r²SCAN", "starting_structure": "a calculated one from the Alexandria database"}, "values": {"sites": {"Mg": {"Vzz_1e21_V_per_m2": -0.05, "asymmetry": 0.0, "isotope": "25Mg", "quadrupole_coupling_size_MHz": 0.251, "highest_NQR_line_MHz": 0.075}, "Nb1": {"Vzz_1e21_V_per_m2": 1.23, "asymmetry": 0.0, "isotope": "93Nb", "quadrupole_coupling_size_MHz": 9.49, "highest_NQR_line_MHz": 1.58}, "Nb2": {"Vzz_1e21_V_per_m2": -0.86, "asymmetry": 0.0, "isotope": "93Nb", "quadrupole_coupling_size_MHz": 6.62, "highest_NQR_line_MHz": 1.1}, "Ir1": {"Vzz_1e21_V_per_m2": 18.0, "asymmetry": 0.0, "Vzz_axis": "along c", "isotope": "191Ir", "quadrupole_coupling_size_MHz": 356, "highest_NQR_line_MHz": 178}, "Ir2": {"Vzz_1e21_V_per_m2": 3.65, "asymmetry": 0.0, "Vzz_axis": "along c", "isotope": "191Ir", "quadrupole_coupling_size_MHz": 72.0, "highest_NQR_line_MHz": 36.0}}}, "ground_state": {"method": "r²SCAN", "program": "dft", "energy_above_hull_meV_per_atom": 37, "magnetic_order": "none"}, "notes_on_the_results": {"notes": ["By Löwdin's projections in the DFT code, Ir1's d orbitals hold 8.17 electrons, and dxy + dx²−y² − (dxz + dyz)/2 − dz² is −0.07, with z along the axis of Vzz; Ir2's d orbitals hold 7.92 electrons, and dxy + dx²−y² − (dxz + dyz)/2 − dz² is −0.04, with z along the axis of Vzz. These counts move charge from anions to cations, so they compare only between sites with like neighbours, and to about 0.03 electron. A positive imbalance makes Vzz more positive, but uneven p orbitals, which aren't counted, often outweigh it.", "The gradient at Ir1 and Ir2 is less sure than the known error says.", "At Mg, Nb1 and Nb2, a coarser mesh of k-points may change the gradient by up to a quarter, or by 0.04 × 10²¹ V/m² where it is small."]}, "run_times": {"this_property": ["r²SCAN single point with electric field gradients (8 atoms, 3,136 k-points): 52 s on 4 vCPUs (Intel Xeon).", "r²SCAN single point with electric field gradients on a coarser k-mesh as a check (8 atoms, 1,452 k-points): 66 s on 4 vCPUs (Intel Xeon).", "r²SCAN single point (8 atoms, 676 k-points): 21 s on 4 vCPUs (AMD EPYC).", "Together these used 9.3 vCPU-minutes."]}}